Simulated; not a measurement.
{"formula": "GeSeS", "space_group": "P2_1/c", "property": "orbital make-up of the electronic states", "method": {"name": "r²SCAN+rVV10, with Löwdin's projections of the states", "program": "our DFT code", "known_error": "In our tests on 61 crystals, our DFT code and VASP agreed within 0.05 eV on a centre and 1 point on a share nine times in ten, but another choice of orbitals often changes a share by 10 to 60% of itself, and typically moves a centre by 0.1 eV, or by 0.3 for an early metal's d and 0.7 for a metal's p."}, "notes": ["Our DFT code projects the states on free atoms' orbitals, made orthogonal by Löwdin's method, and our own script averages over energy, so counts and shares are approximate.", "A shell's centre is the mean energy of the middle 80% of its filled states, over all its element's atoms, and its marks are the means around their 10% and 90% points. Its count includes its share of the bonds, so a formally empty shell has one too.", "Energies are from the valence-band top, and states are counted down to −17 eV. A shell may have gaps between its marks, so its centre is a mean and needn't be a level. Weight in a distant band can pull a mark far out, and the centre too.", "The shares of the highest filled and the lowest empty state are means over any states that are degenerate with them. Those within 0.3 eV can differ, since a flatter band nearby can outweigh that state.", "The rest of the states lies in shells that aren't named, such as most elements' outer s, or in no orbital, as between the atoms.", "These states are calculated without spin–orbit coupling, which would split Se 4p.", "The remaining notes are on the crystal's structure and ground state.", "The gap in r²SCAN+rVV10 is typically 20 to 30% too narrow, by our tests."], "structure": {"cell": {"a": 6.208, "b": 8.434, "c": 5.989, "beta": 99.86}, "sites": [["Ge", "4e", 0.1269, 0.1388, 0.1275], ["Se", "4e", 0.2529, 0.6076, 0.5072], ["S", "4e", 0.2533, 0.1385, 0.4985]], "relaxed_in": "r²SCAN+rVV10", "starting_structure": "a calculated one, made by putting other elements into a structure from the Materials Project or the Crystallography Open Database and relaxing it with the learned potential PET-OMat"}, "values": {"filled_shells": {"Ge 4s": {"electrons_per_atom": 1.2, "centre_eV": -9.51, "lower_mark_eV": -14.4, "upper_mark_eV": -5.8}, "Ge 4p": {"electrons_per_atom": 2.2, "centre_eV": null, "lower_mark_eV": null, "upper_mark_eV": -2.0}, "Se 4p": {"electrons_per_atom": 4.3, "centre_eV": -1.97, "lower_mark_eV": -5.4, "upper_mark_eV": -0.3}, "S 3p": {"electrons_per_atom": 4.5, "centre_eV": -2.44, "lower_mark_eV": -6.1, "upper_mark_eV": -0.6}}, "shares_within_0.3_eV_of_the_valence_band_top_percent": {"Se 4p": 69, "S 3p": 27, "Ge 4p": 2, "the rest": 2}, "shares_within_0.3_eV_of_the_conduction_band_bottom_percent": {"Se 4p": 38, "Ge 4s": 30, "S 3p": 16, "Ge 4p": 8, "the rest": 6}, "shares_of_the_highest_filled_state_percent": {"Se 4p": 59, "S 3p": 38, "Ge 4p": 1, "the rest": 2}, "shares_of_the_lowest_empty_state_percent": {"Se 4p": 37, "Ge 4s": 31, "S 3p": 16, "Ge 4p": 9, "the rest": 7}}, "ground_state": {"method": "r²SCAN+rVV10", "program": "our DFT code", "energy_above_hull_meV_per_atom": 7, "magnetic_order": "none"}, "notes_on_the_results": {"notes": ["Part of Ge 4p lies far down, among the s bands, which pull its lower mark down to −13.0 eV, and can pull its centre too, which comes out at −5.71 eV, so neither is given as a value."]}, "run_times": {"this_property": ["Our DFT code, r²SCAN+rVV10 single point with density of states (12 atoms, 60 k-points, 630-point k-mesh for the density of states): 15 s on 16 vCPUs (AMD EPYC)."]}}